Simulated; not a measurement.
{"formula": "Ti6FeZn2", "space_group": "P-62m", "property": "orbital make-up of the electronic states", "method": {"name": "r²SCAN, with Löwdin's projections of the states", "program": "our DFT code", "known_error": "In our tests on 61 crystals, our DFT code and VASP agreed within 0.05 eV on a centre and 1 point on a share nine times in ten, but another choice of orbitals often changes a share by 10 to 60% of itself, and typically moves a centre by 0.1 eV, or by 0.3 for an early metal's d and 0.7 for a metal's p."}, "notes": ["Our DFT code projects the states on free atoms' orbitals, made orthogonal by Löwdin's method, and our own script averages over energy, so counts and shares are approximate.", "A shell's centre is the mean energy of the middle 80% of its filled states, over all its element's atoms, and its marks are the means around their 10% and 90% points. Its count includes its share of the bonds, so a formally empty shell has one too.", "In our tests against measurement (in arXiv:1505.05245 and arXiv:2007.11150), r²SCAN put the d states of Zn and Cd 1.6 to 3.2 eV too high.", "Energies are from the Fermi level, and states are counted down to −12 eV, or −17 for Ti 3d and Zn 3d. A shell may have gaps between its marks, so its centre is a mean and needn't be a level. Weight in a distant band can pull a mark far out, and the centre too.", "Densities of states are of both spins, and are converged to about 5%, except beside narrow peaks and in dips. Those at the Fermi level are averaged over about 0.1 eV, so beside a steep edge they take in its tail.", "The rest of the states lies in shells that aren't named, such as most elements' outer s, or in no orbital, as between the atoms. Most metals' empty p shells aren't projected on, so their neighbours' counts and shares take in part of that weight.", "The remaining notes are on the crystal's structure and ground state.", "r²SCAN puts the magnetic metals Cr, Fe and Co too low in energy beside many of their compounds, so one that has been made can seem unstable, most of all where that element is among its competing phases.", "r²SCAN can give a metal moments that are too large, or that the real one lacks, and can choose the wrong order."], "structure": {"cell": {"a": 7.357, "c": 3.04}, "sites": [["Ti", "3f", 0.3898, 0, 0], ["Ti", "3g", 0.747, 0, 0.5], ["Fe", "1a", 0, 0, 0], ["Zn", "2d", "1/3", "2/3", 0.5]], "relaxed_in": "r²SCAN", "starting_structure": "a calculated one from the Alexandria database"}, "values": {"filled_shells": {"Ti 3d": {"electrons_per_atom": 3.0, "centre_eV": -1.28, "lower_mark_eV": -3.3, "upper_mark_eV": -0.2}, "Fe 3d": {"electrons_per_atom": 7.0, "centre_eV": -2.17, "lower_mark_eV": -3.1, "upper_mark_eV": -0.9}, "Zn 3d": {"electrons_per_atom": 9.9, "centre_eV": -7.04, "lower_mark_eV": -7.2, "upper_mark_eV": -6.9}}, "states_at_the_fermi_level_per_eV_per_atom": 1.19, "mean_states_per_eV_per_atom_in_ranges_from_the_fermi_level": {"−1.5 to 0 eV": 1.19, "−0.3 to 0 eV": 1.36, "0 to 0.3 eV": 1.18, "0 to 1.5 eV": 1.03}, "shares_at_the_fermi_level_percent": {"Ti 3d": 76, "Fe 3d": 6, "Zn 3d": 1, "the rest": 18}, "states_at_the_fermi_level_per_eV_per_atom_of_its_element": {"Ti 3d": 1.36, "Fe 3d": 0.66, "Zn 3d": 0.032}}, "ground_state": {"method": "r²SCAN", "program": "our DFT code", "energy_above_hull_meV_per_atom": 83, "magnetic_order": "antiferromagnetic"}, "notes_on_the_results": {"notes": ["Within 1.5 eV of the Fermi level the density of states, per eV and atom and averaged over about 0.1 eV, is highest (1.49) at −0.75 eV. It stays above half of that from −1.38 to +0.62 eV. Within 1.5 eV of the Fermi level it is lowest (0.65) at the lower end of that range."]}, "run_times": {"this_property": ["Our DFT code, r²SCAN single point with density of states (18 atoms, 180 k-points, 1,188-point k-mesh for the density of states, spin-polarised): 15 min on 16 vCPUs (Intel Xeon)."]}}